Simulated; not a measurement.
{"formula": "Cs6I3Cl2F", "space_group": "C2/m", "property": "orbital make-up of the electronic states", "method": {"name": "r²SCAN+rVV10, with Löwdin's projections of the states", "program": "our DFT code", "known_error": "In our tests on 61 crystals, our DFT code and VASP agreed within 0.05 eV on a centre and 1 point on a share nine times in ten, but another choice of orbitals often changes a share by 10 to 60% of itself, and typically moves a centre by 0.1 eV, or by 0.3 for an early metal's d and 0.7 for a metal's p."}, "notes": ["Our DFT code projects the states on free atoms' orbitals, made orthogonal by Löwdin's method, and our own script averages over energy, so counts and shares are approximate.", "A shell's centre is the mean energy of the middle 80% of its filled states, over all its element's atoms, and its marks are the means around their 10% and 90% points. Its count includes its share of the bonds, so a formally empty shell has one too.", "What a shell has below the lowest energy that is counted, as in the 2s bands of N, O and F, is left out, so its count can be short.", "Energies are from the valence-band top, and states are counted down to −12 eV, or −17 for Cs 5p. A shell may have gaps between its marks, so its centre is a mean and needn't be a level. Weight in a distant band can pull a mark far out, and the centre too.", "The shares of the highest filled and the lowest empty state are means over any states that are degenerate with them. Those within 0.3 eV can differ, since a flatter band nearby can outweigh that state.", "The empty d shell of Cs isn't projected on, so the other atoms' shares take in part of that weight.", "These states are calculated without spin–orbit coupling, which would split Cs 5p and I 5p.", "The remaining notes are on the crystal's structure and ground state.", "The gap of a halide in r²SCAN+rVV10 is typically 25 to 35% too narrow, by our tests.", "With spin–orbit coupling a gap in r²SCAN+rVV10 is usually too narrow, so it needn't be nearer the real one than the gap without."], "caution": "Some of these results are doubtful; see the notes after them.", "structure": {"cell": {"a": 8.669, "b": 14.942, "c": 8.748, "beta": 109.24}, "sites": [["Cs", "4i", 0.2643, 0, 0.7143], ["Cs", "8j", 0.2186, 0.3473, 0.7005], ["I", "2a", 0, 0, 0], ["I", "4g", 0, 0.3206, 0], ["Cl", "4h", 0, 0.1638, 0.5], ["F", "2d", 0, 0.5, 0.5]], "relaxed_in": "r²SCAN+rVV10", "starting_structure": "a calculated one from the Alexandria database"}, "values": {"filled_shells": {"Cs 5p": {"electrons_per_atom": 6.0, "centre_eV": -7.05, "lower_mark_eV": -7.3, "upper_mark_eV": -6.9}, "I 5p": {"electrons_per_atom": 5.7, "centre_eV": -0.42, "lower_mark_eV": -0.7, "upper_mark_eV": -0.1}, "Cl 3p": {"electrons_per_atom": 5.8, "centre_eV": -1.49, "lower_mark_eV": -1.6, "upper_mark_eV": -1.3}, "F 2p": {"electrons_per_atom": 5.9, "centre_eV": -1.79, "lower_mark_eV": -1.8, "upper_mark_eV": -1.7}}, "shares_within_0.3_eV_of_the_valence_band_top_percent": {"I 5p": 97, "Cl 3p": 1, "the rest": 3}, "shares_within_0.3_eV_of_the_conduction_band_bottom_percent": {"I 5p": 1, "the rest": 98}, "shares_of_the_highest_filled_state_percent": {"I 5p": 97, "Cl 3p": 2, "the rest": 2}, "shares_of_the_lowest_empty_state_percent": {"the rest": 100}}, "ground_state": {"method": "r²SCAN+rVV10", "program": "our DFT code", "energy_above_hull_meV_per_atom": 71, "magnetic_order": "none"}, "notes_on_the_results": {"notes": ["The highest energy at which Cs 5p holds most of the states is −6.76 eV, and the next band begins 4.90 eV above that.", "The rest of the states lies in shells that aren't named, such as most elements' outer s, or in no orbital, as between the atoms. At the conduction-band bottom it is so large that the named shells are a poor description. Most metals' empty p shells aren't projected on, so their neighbours' counts and shares take in part of that weight."]}, "run_times": {"this_property": ["Our DFT code, r²SCAN+rVV10 single point with density of states (12 atoms, 48 k-points, 448-point k-mesh for the density of states): 76 s on 16 vCPUs (Intel Xeon)."]}}